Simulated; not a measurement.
{"film": "amorphous In–Ga–Zn oxide (In:Ga:Zn = 2:1:1)", "defect": "an oxygen vacancy", "method": "Plane-wave PAW DFT in VASP 6.6.1, with the potentials In_d, Ga_d_GW, Zn, O and H, at 450 eV, in a periodic amorphous cell of about 72 metal atoms, made self-consistent at the one k-point (¼, ¼, ¼). Each run begins with a rough one in PBEsol, which in a charged cell gives a BRMIX warning, as it starts from neutral atoms. Every run is a single point at a structure that r²SCAN relaxed in our DFT code, in a cell that a learned potential had quenched. A defect's structure is a minimum from a search about one site. It needn't be the lowest there, nor its charge the stable one. The cell has one defect for about 100 O, and a uniform background cancels any charge. Its O are matched to the perfect film's by the least movement, which also names any vacant site, and a distance from the defect is from the nearest of that site and its H. r²SCAN and LAK are meta-GGAs, and HSE06 is a screened hybrid. A shift is a core electron's binding energy, as XPS sees it, less its element's mean in the perfect cell. An initial-state shift has no hole, and is that of the depth of r²SCAN's 1s level, for the metals too. A shift with the hole comes from the cost in total energy of taking an electron from one atom's O 1s, In 3d, Ga 2p or Zn 2p shell and out of the cell, while the valence electrons relax, without spin, and the atoms and the other core electrons are held. That cost less the 1s level's depth is set against its mean over eight O, or two atoms of that metal, drawn at random from the perfect cell, and the difference is added to the initial-state shift. A defect's cell is aligned with the perfect one on the levels of the half of the atoms that lie furthest from the defect. The atoms described are any hydroxyl's O, the nearest metal to any H on metal and, where electrons are trapped, the nearby metal or pair of metals whose spheres gain most s electrons in r²SCAN. Beside an H, those must also match the metals that hold the electrons in our DFT code. If that leaves no O or no metal, the most changed one is added, which is that within 4 Å whose 1s level the defect moves most, up or down. In, Ga and Zn count as bonded to O within 2.65, 2.35 and 2.5 Å, and to H within 2.45, 2.2 and 2.25, and H to O within 1.3.", "film's_making": "The film is modelled by 8 cubic, periodic and stoichiometric cells of 171 atoms, with no surface and no hydrogen of their own. A learned potential cooled each from a melt, at 10 K/ps from 1,900 to 700 K, at no pressure. r²SCAN relaxed the cells to zero pressure, though a cube keeps a shear stress of about 1 GPa, and aged them: it put a vacancy (neutral, and +2) or a proton at each O, or a hydride beside each metal atom, relaxed, undid that and relaxed again, and kept any form that was over 0.04 eV lower with no O–O or metal–metal bond. A wider search can still find lower ones. A sputtered or ALD film isn't made so, and its structure may differ.", "known_errors": "An initial-state shift can have the wrong sign beside a defect: in our first 450 or so defects, r²SCAN's hole added 0.4 to 1.0 eV at a hydroxyl, and took 0.3 to 1.0 eV from a metal with trapped electrons, 0.2 ± 0.1 from a hydride's metal and 0.1 ± 0.2 from an O beside a vacancy. Beside a charged defect that was alone, with no free carriers, the shifts would be roughly 0.2 eV higher for each positive charge and lower for each negative one, which can be 100% of them, and that isn't added. The few drawn atoms leave the zero of the shifts with a hole unsure by about 0.04 eV, or 8% of a shift of 0.5 eV. In five defects' cells, a cutoff of 600 eV or four k-points moved r²SCAN's shifts by at most 0.01 eV, or 2% of their mean size. Between gases, such shifts were within about 5% of those of PySCF with all electrons, though each metal had only two or three gases. No larger cell was tried, and no second code has repeated a film.", "lab_check": "Against hydroxyls' measured O 1s shifts in eight crystalline hydroxides and oxyhydroxides, r²SCAN's were 14% (0.16 eV) off on average, mostly too small, which passes our bar of 25%. LAK's and HSE06's were 12% off. In amorphous InGaZnO₄, ZnGa₂O₄ and ZnAl₂O₄, seven separations of O 1s from a metal's line, less the same in that metal's own oxide, were 92% (0.23 eV) off in r²SCAN, which misses that bar, though the sources themselves scatter by 0.1 to 0.3 eV. The shifts of metal–metal bonds in GaSe and InSe had the right sign and were 33% too small, but are too few for a test. No shift at a vacancy or a hydride was checked.", "series": "XPS shifts: oxygen vacancies in amorphous In–Ga–Zn oxide (In:Ga:Zn = 2:1:1)", "cell": {"name": "cell 8, site 152", "atoms_with_no_defect": "In36 Ga18 Zn18 O99", "side_Å": 12.94, "film's_density_g/cm³": 6.1}, "charge": "0", "metals_about_the_vacant_site_in_the_perfect_film": "In3Zn", "atoms_within_4_Å_of_the_defect_or_described_below,_by_their_numbers_in_this_cell,_xyz_in_Å": "the vacant site: 0.00 0.00 0.00; In 20: 1.31 -1.23 -0.26; Zn 61: -1.64 1.02 -0.91; O 154: -0.52 2.06 0.31; In 33: 0.32 1.04 1.97; In 19: 1.36 1.57 -0.95; O 108: 2.20 -0.35 1.65; O 159: -0.22 1.75 -2.33; O 139: -1.94 -2.31 0.14; O 167: -1.96 -0.42 -2.29; O 157: -1.81 0.35 2.43; O 113: 0.17 -2.69 -1.51; O 153: 2.12 2.10 1.18; O 132: 1.03 -2.84 1.11; Ga 41: -1.64 -2.19 -1.78; Ga 44: -0.77 -3.13 1.33; Zn 60: -0.38 0.31 -3.54; O 165: -3.37 1.57 -0.27; O 73: 0.57 0.03 3.79; O 133: 3.36 1.05 -1.73; In 22: 1.72 -1.93 2.96; O 92: 2.98 -2.44 -0.88", "atoms": [{"line": "O 1s of atom 154", "is": "the most changed O within 4 Å", "neighbours_(and_how_many_O_each_metal_has)": "Zn at 1.96 Å (4 O), In at 2.12 Å (6 O), In at 2.22 Å (6 O), In at 2.32 Å (5 O)", "from_the_defect_Å": 2.15, "in_the_perfect_film": "In at 2.04 Å (6 O), Zn at 2.09 Å (5 O), In at 2.23 Å (6 O), In at 2.26 Å (7 O)", "moved_from_there_Å": 0.39, "initial-state_shift_in_r²SCAN_eV": -0.09, "of_which_the_change_from_the_perfect_film_eV": 0.82, "shift_with_the_hole_eV": {"r²SCAN": -0.43, "LAK": -0.48, "HSE06": -0.46}}, {"line": "In 3d of atom 20", "is": "a metal with a share of the trapped electrons", "neighbours": "O at 2.13, 2.16, 2.24 and 2.28 Å; nearest metal Zn at 2.85 Å", "from_the_defect_Å": 1.81, "in_the_perfect_film": "O at 2.07, 2.15, 2.15, 2.17, 2.20 and 2.23 Å; nearest metal Zn at 2.86 Å", "moved_from_there_Å": 0.28, "s_electrons_gained_in_r²SCAN": 0.17, "initial-state_shift_in_r²SCAN_eV": 0.29, "of_which_the_change_from_the_perfect_film_eV": 0.92, "shift_with_the_hole_eV": {"r²SCAN": -0.34, "LAK": -0.34, "HSE06": -0.36}}, {"line": "In 3d of atom 19", "is": "a metal with a share of the trapped electrons", "neighbours": "O at 2.10, 2.10, 2.21, 2.32 and 2.33 Å; nearest metal In at 2.89 Å", "from_the_defect_Å": 2.29, "in_the_perfect_film": "O at 2.08, 2.08, 2.12, 2.23, 2.24 and 2.28 Å; nearest metal Zn at 2.94 Å", "moved_from_there_Å": 0.27, "s_electrons_gained_in_r²SCAN": 0.06, "initial-state_shift_in_r²SCAN_eV": 0.2, "of_which_the_change_from_the_perfect_film_eV": 0.57, "shift_with_the_hole_eV": {"r²SCAN": -0.27, "LAK": -0.3, "HSE06": -0.3}}], "other_atoms_within_4_Å": {"columns": "the atom (and its neighbours), its distance from the defect in Å, its initial-state shift in r²SCAN, and the change in that from the perfect film, in eV", "rows": ["Zn 61 (4 O, was 5 O) 2.14 0.24 0.66", "In 33 (6 O, was 7 O) 2.25 0.05 0.42", "O 108 (In3Ga) 2.77 -0.15 0.47", "O 159 (InGaZn2) 2.92 0.23 0.20", "O 139 (InGa2) 3.02 0.29 0.11", "O 167 (InGaZn2) 3.04 0.40 0.23", "O 157 (In2Zn2) 3.05 -0.34 0.11", "O 113 (InGaZn2) 3.09 -0.27 0.02", "O 153 (In3Ga) 3.21 0.24 0.05", "O 132 (In3Ga) 3.22 0.10 0.20", "Ga 41 (4 O) 3.26 0.14 0.09", "Ga 44 (4 O) 3.49 0.07 0.08", "Zn 60 (5 O, was 4 O) 3.57 -0.20 0.05", "O 165 (InGaZn) 3.72 -0.31 0.03", "O 73 (In2GaZn) 3.83 -0.07 0.10", "O 133 (In2GaZn, was In3) 3.93 -0.13 0.47", "In 22 (7 O) 3.93 0.31 0.17", "O 92 (In3Zn) 3.95 0.06 0.19"]}, "initial-state_shifts_in_r²SCAN_of_the_cell's_98_O": {"mean_change_from_the_perfect_film_of_the_13_within_4_Å_eV": 0.23, "greatest_eV": {"here": 1.18, "at_the_same_sites_in_the_perfect_film": 1.08}, "number_over_+0.8_eV": {"here": 3, "at_the_same_sites_in_the_perfect_film": 3}}, "mean_seconds_for_one_hole_on_16_vCPUs,_with_the_last_two_starting_from_r²SCAN's_orbitals": {"the start in PBEsol": 262, "r²SCAN": 439, "LAK": 569, "HSE06": 2737}, "run_times": ["r²SCAN ground state, with core levels and field gradients, in VASP, 2 runs (170 to 171 atoms): 668 to 1,074 s each on 16 vCPUs (AMD EPYC, Intel Xeon).", "single points with a core hole in r²SCAN, then LAK, then HSE06, in VASP, 3 runs (170 atoms): 2,330 to 5,694 s each on 16 vCPUs (AMD EPYC, Intel Xeon).", "LAK ground state, with core levels and field gradients, in VASP (170 atoms): 538 s on 16 vCPUs (AMD EPYC).", "HSE06 ground state, with core levels and field gradients, in VASP (170 atoms): 4,177 s on 16 vCPUs (AMD EPYC)."]}